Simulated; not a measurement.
{"formula": "BaCdSbF", "space_group": "P4/nmm", "property": "large polarons", "method": {"name": "r²SCAN+rVV10, by Fröhlich's model and Feynman's solution of it, from the band masses, the Born charges and the vibrations at Γ, with the response to a field in r²SCAN", "program": "dft", "known_error": "In our tests on six simple semiconductors and halides, the electrons' coupling lay within 20% of the value that follows from measurements in five (listed by Devreese, arXiv:cond-mat/0004497) and was half of it in CuCl (whose measured phonon we took from memory), and holes, edges of d or f bands and compounds of Pb, Bi or Po weren't tested."}, "notes": ["Spin–orbit coupling is left out. Where an edge is made of the levels of Sb, other than s levels, it can change that carrier's mass severalfold, and the other values change with the mass.", "Masses are in electron masses, at the polar phonons' energy from each band edge, and α is the Fröhlich coupling. The model leaves out short-range forces, which can trap a carrier whatever its α.", "The remaining notes are on the crystal's structure and ground state.", "Without spin–orbit coupling, a narrow gap in r²SCAN+rVV10 of a compound of Sb, Te, Hg or Tl can be too wide as well as too narrow.", "With spin–orbit coupling a gap in r²SCAN+rVV10 is usually too narrow, so it needn't be nearer the real one than the gap without."], "caution": "Some of these results are doubtful; see the notes after them.", "structure": {"origin_choice": 2, "cell": {"a": 4.595, "c": 9.659}, "sites": [["Ba", "2c", 0.25, 0.25, 0.3601], ["Cd", "2a", 0.75, 0.25, 0], ["Sb", "2c", 0.25, 0.25, 0.8126], ["F", "2b", 0.75, 0.25, 0.5]], "relaxed_in": "r²SCAN+rVV10", "starting_structure": "a measured one from the Crystallography Open Database"}, "values": {"electron_frohlich_coupling": 0.921, "electron_polaron_binding_meV": 23, "electron_polaron_mass_m_e": 0.24, "hole_frohlich_coupling": null, "hole_polaron_binding_meV": null, "hole_polaron_mass_m_e": null, "mean_longitudinal_polar_phonon_meV": 24}, "ground_state": {"method": "r²SCAN+rVV10", "program": "dft", "energy_above_hull_meV_per_atom": 0, "magnetic_order": "none"}, "notes_on_the_results": {"notes": ["ε∞ is 8.01 and ε₀ is 17.4, and 1/ε∞ − 1/ε₀, as a mean over directions, is 0.0700. The longitudinal polar modes that screen most lie between 15 and 36 meV.", "Electrons, at Γ: the conductivity mass is 0.20, and α uses ⟨√m⟩² = 0.25. Summed over the polar modes, α is 0.92, and with a mean phonon of 24 meV the length √(ħ/2mω) is 25.1 Å. The polaron is bound by 22.8 meV, and its mass is 0.24. With the band's anisotropy, the coupling is taken to add to the polaron's mass as α = 1.11 would in a round band. By direction and band, the masses run from about 0.13 to 1.7 or more, so one mass stands for them only roughly.", "Holes, at Γ: their bands are flat in some direction, so they have no mass, and the model doesn't apply.", "With so narrow a calculated gap, ε∞ and a light band's mass can be far off, and the polarons' values with them."]}, "run_times": {"this_property": ["r²SCAN+rVV10 finite-difference Γ-point phonons with their ground state (8 atoms, 192 k-points): 42 s on 16 vCPUs (AMD EPYC).", "r²SCAN DFPT permittivity and Born charges with their ground state (8 atoms, 192 k-points, further k-points of its own for the field's response): 63 s on 4 vCPUs (Intel Xeon 6975P-C).", "r²SCAN+rVV10 single point with band energies (8 atoms, 100 k-points, bands at 49 k-points): 14 s on 4 vCPUs (AMD EPYC).", "Together these used 16 vCPU-minutes."]}}